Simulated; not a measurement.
{"molecule": "WO2H2", "what": "How dihydridodioxotungsten ionises, takes up an electron and breaks into ions, in the gas", "formula": "H2O2W", "about": "Each species is calculated as one molecule in vacuum, in its lowest form found. Molecules are chosen to fill series, and some have never been made.", "series": ["The ions of MO2H2, in the gas", "The ions of WO2X2, in the gas", "The ions of WOₙH2, in the gas", "The ions of WO2Hₙ, in the gas", "Ions by the loss of O from MO2H2, in the gas", "Ions by the loss of O from WO2X2, in the gas", "Ions by the loss of O from WO2Hₙ, in the gas", "Ions by the loss of H from MO2H2, in the gas", "Ions by the loss of X from WO2X2, in the gas", "Ions by the loss of H from WOₙH2, in the gas"], "method": {"program": "PySCF 2.15.1, with density fitting. Our own code converges most of its orbitals, by direct minimisation, moves the atoms, and does some of its sums in a faster order.", "structures": "Relaxed in ωB97X-D3(BJ) and def2-TZVP (def2-SVP on C and H past 12 atoms), with core potentials beyond Kr, and with diffuse s and p functions for an anion. Differences of its forces gave the harmonic vibrations. Hirshfeld's charges and spins rest on spherical, spin-restricted Hartree–Fock atoms in their ground configurations, with fractional fillings.", "search": "A neutral's shapes, conformers and spins were searched with the learned potential OrbMol-v2, and then with DFT. Each ion was relaxed in its likely spins, first in def2-SVP, from the neutral's structure, from forms that the potential proposed and, with up to 8 atoms, from stretched and bent ones. It's the lowest form that any start reached, even if its bonds changed. Other isomers weren't searched for, and may lie lower.", "energies": "Differences of single points on those structures, with all electrons and scalar relativity (X2C), in x2c-TZVPPall with diffuse s, p and d functions (on H, x2c-TZVPall with a diffuse s). Each electronic state is the lowest found in ωB97X-D3(BJ), and the other methods start from it. Open shells are unrestricted, and so is a singlet where that was found to lower it. The main method is ωB97M-V, whose VV10 term is added after convergence, and B2GP-PLYP is a double hybrid. Each species has the spin that is lowest in ωB97M-V, unless all three other functionals put another lower. PBE0, and r²SCAN more so, tend to spread a hole or an extra electron too widely, which makes such ions too stable. An anion counts only if it holds its electron, in ωB97M-V and at its own structure, since the energy of one that doesn't depends on the basis.", "CCSD(T)": "On BHandHLYP's determinant of the same state, in x2c-QZVPPall with diffuse s to f functions (on H, x2c-TZVPPall with diffuse s and p). The empty orbitals are cut to the natural ones with fillings over about 10⁻⁴, and MP2 adds the rest. The valence is correlated, with the outer core of groups 1 to 12 and the filled d shell of groups 13 and 14. It isn't extrapolated to a complete basis.", "shared_terms": "Every method's value includes the same spin–orbit shift, from two-component X2C with Boettger's screening, in a split-valence basis, with 30% exact and 70% non-collinear Slater exchange, whose spin part is scaled where a transition metal's spin would otherwise change. In tests that scaling itself lowered a state by up to 0.14 eV (2% of an ionisation energy), and which states had it isn't recorded. The shift can also miss much of a degenerate level's lowering, which matters most in small radicals of heavy metals. Adiabatic values and thresholds are for 0 K, with the same unscaled zero-point energies. Vertical ones have none. An affinity is positive where the anion lies below the neutral.", "neutrals_whose_search_was_refined_in_PBE0-D3(BJ)_in_dft": ["WO2H2", "WO2H"]}, "checks_against_measurements": ["On 24 measured vertical ionisation energies of transition metals' compounds (d⁰ and d¹⁰ halides and oxides, metallocenes and two carbonyls), ωB97M-V is off by a mean of 0.22 eV (2.3%), which passes the limit of 5% that was set beforehand, as do its trends. It had no case like this one, so this counts as unchecked.", "On 23 measured adiabatic ionisation energies of transition metals' compounds (small oxides, carbonyls, Cp compounds and three monofluorides), ωB97M-V is off by a mean of 0.22 eV (2.9%), which passes the limit of 5% that was set beforehand, as do its trends. It had no case like this one, so this counts as unchecked.", "On 36 measured adiabatic electron affinities of transition metals' compounds (mostly oxides and carbonyls, with only two halides), ωB97M-V is off by a mean of 0.20 eV (9.8%), which passes the limit of 12% that was set beforehand, as do its trends. It had no case like this one, so this counts as unchecked.", "On 14 measured vertical detachment energies (two thirds of them of metal halides' closed-shell anions), ωB97M-V is off by a mean of 0.13 eV (2.7%), but that is too few to judge. It gave no value for 1 more. Its mean signed error is -2.0%, and its largest is 0.22 eV. Its differences between related molecules are 17% off, and 5 of the 5 that are clearly not zero have the right sign. The other methods' mean errors are PBE0-D3(BJ) 11.1% on 14, r²SCAN-D4 15.0% on 14, B2GP-PLYP-D3(BJ) 5.4% on 14, CCSD(T) 1.2% on 14.", "On 16 measured thresholds of dissociative ionisation (of halomethanes, three hydrides and three carbonyls), ωB97M-V is off by a mean of 0.25 eV (2.1%), which passes the limit of 3% that was set beforehand, as do its trends. It had no case like this one, so this counts as unchecked.", "Vertical affinities and the other thresholds have no check of their own."], "check_of_the_search": "120 of these molecules, of up to 25 atoms, were drawn at random and calculated again from other starts, with twice the search. Of 63 main-group ones, 59 kept their ionisation energies and adiabatic affinity within 0.05 eV (about 0.5% of an ionisation energy), and in 1 a value changed by over 0.2 eV or only one search found the ion. Of 57 with a transition metal, 54 kept their ionisation energies and adiabatic affinity within 0.05 eV (about 0.5% of an ionisation energy), and in none a value changed by over 0.2 eV or only one search found the ion.", "check_in_a_second_code": "Psi4 1.11 repeated ωB97M-V's single points for 56 small molecules drawn at random, from its own first guess and with no search for the electronic state. Of 99 adiabatic ionisation energies and affinities, 88 agree within 0.02 eV (about 0.2% of an ionisation energy, or 1% of an affinity), and 9 differ by over 0.1 eV. In 8 of those Psi4's total energies are the higher, as they would be if it stopped in a higher state. The median difference is 0.3 meV. ", "doubts": ["Some of these results are doubtful; see the notes after them."], "ionisation": {"vertical_ionisation_energy": {"eV": {"ωB97M-V": 11.86, "PBE0-D3(BJ)": 11.68, "r²SCAN-D4": 11.63, "B2GP-PLYP-D3(BJ)": 12.24, "CCSD(T)": 11.95}, "agreement": "They agree on its sign, and span 0.61 eV (5% of ωB97M-V's).", "of_which_eV": {"spin–orbit": -0.04}}, "adiabatic_ionisation_energy": {"eV": {"ωB97M-V": 11.72, "PBE0-D3(BJ)": 11.61, "r²SCAN-D4": 11.59, "B2GP-PLYP-D3(BJ)": 11.95, "CCSD(T)": 11.84}, "agreement": "They agree on its sign, and span 0.36 eV (3% of ωB97M-V's).", "of_which_eV": {"zero-point": -0.02, "spin–orbit": 0.0}}, "the_ion's_relaxation_from_the_neutral's_structure_in_ωB97M-V_eV": -0.15, "the_orbital_that_is_emptied_in_ωB97M-V": {"percent_on": {"O 2p": 98}, "rms_radius_Å": 1.6, "without_that_electron_it_is_a": "doublet"}}, "attachment": {"vertical_electron_affinity": {"eV": {"ωB97M-V": 1.71, "PBE0-D3(BJ)": 1.63, "r²SCAN-D4": 1.56, "B2GP-PLYP-D3(BJ)": 1.41, "CCSD(T)": 1.52}, "agreement": "They agree on its sign, and span 0.30 eV (18% of ωB97M-V's).", "of_which_eV": {"spin–orbit": 0.01}}, "adiabatic_electron_affinity": {"eV": {"ωB97M-V": 2.1, "PBE0-D3(BJ)": 1.97, "r²SCAN-D4": 1.9, "B2GP-PLYP-D3(BJ)": 1.81, "CCSD(T)": 1.95}, "agreement": "They agree on its sign, and span 0.29 eV (14% of ωB97M-V's).", "of_which_eV": {"zero-point": 0.07, "spin–orbit": -0.04}}, "anion's_vertical_detachment_energy": {"eV": {"ωB97M-V": 2.68, "PBE0-D3(BJ)": 2.59, "r²SCAN-D4": 2.5, "B2GP-PLYP-D3(BJ)": 2.35, "CCSD(T)": 2.46}, "agreement": "They agree on its sign, and span 0.33 eV (12% of ωB97M-V's).", "of_which_eV": {"spin–orbit": 0.0}}, "the_ion's_relaxation_from_the_neutral's_structure_in_ωB97M-V_eV": -0.37, "the_extra_electron's_orbital_in_the_relaxed_anion_in_ωB97M-V": {"percent_on": {"W 5d": 76, "O 2p": 12, "H 1s": 4, "beyond the free atoms' filled and partly filled shells": 4}, "rms_radius_Å": 1.5, "without_that_electron_it_is_a": "singlet"}}, "breaking": {"a_threshold_is": "The least energy that an electron has to bring, for two parts at rest in their lowest forms. An ion can appear later than that, since no barrier or rate of breaking is calculated, and attachment happens only at the molecule's resonances, which aren't calculated either. A negative threshold means that the step gives out energy. To break a bond into neutrals or an ion pair, an electron usually has to excite the molecule first, which can take several eV more than the energy given. Only the breaks that are listed were calculated, and another, such as one within a ligand or the loss of H2 or HX, may need less.", "breaks": [{"parts": [{"species": "W(O)H2", "name": "dihydridooxotungsten", "spins": {"W(O)H2": "triplet", "W(O)H2⁺": "doublet", "W(O)H2⁻": "doublet"}, "in_ωB97M-V_eV": {"adiabatic ionisation energy": 8.44, "adiabatic electron affinity": 1.32}}, {"species": "O", "name": "oxygen atom", "spins": {"O": "triplet", "O⁺": "quartet", "O⁻": "doublet"}, "in_ωB97M-V_eV": {"adiabatic ionisation energy": 13.79, "adiabatic electron affinity": 1.47}}], "thresholds": [{"bond dissociation energy at 0 K": "WO2H2 → W(O)H2 + O", "eV": {"ωB97M-V": 7.3, "PBE0-D3(BJ)": 7.29, "r²SCAN-D4": 7.69, "B2GP-PLYP-D3(BJ)": 7.71, "CCSD(T)": 7.53}, "agreement": "They agree on its sign, and span 0.42 eV (6% of ωB97M-V's).", "of_which_eV": {"zero-point": -0.16, "spin–orbit": 0.04}}, {"dissociative ionisation": "e⁻ + WO2H2 → W(O)H2⁺ + O + 2 e⁻", "eV": {"ωB97M-V": 15.74, "PBE0-D3(BJ)": 15.7, "r²SCAN-D4": 16.03, "B2GP-PLYP-D3(BJ)": 15.93, "CCSD(T)": 15.83}, "agreement": "They agree on its sign, and span 0.33 eV (2% of ωB97M-V's).", "of_which_eV": {"zero-point": -0.11, "spin–orbit": 0.05}, "dissociation_energy_of_WO2H2⁺_into_these_in_ωB97M-V_eV": 4.02}, {"dissociative ionisation": "e⁻ + WO2H2 → W(O)H2 + O⁺ + 2 e⁻", "eV": {"ωB97M-V": 21.09, "PBE0-D3(BJ)": 21.12, "r²SCAN-D4": 21.38, "B2GP-PLYP-D3(BJ)": 21.35, "CCSD(T)": 21.03}, "agreement": "They agree on its sign, and span 0.35 eV (2% of ωB97M-V's).", "of_which_eV": {"zero-point": -0.16, "spin–orbit": 0.04}, "dissociation_energy_of_WO2H2⁺_into_these_in_ωB97M-V_eV": 9.37}, {"dissociative attachment": "e⁻ + WO2H2 → W(O)H2⁻ + O", "eV": {"ωB97M-V": 5.98, "PBE0-D3(BJ)": 6.08, "r²SCAN-D4": 6.42, "B2GP-PLYP-D3(BJ)": 6.41, "CCSD(T)": 6.13}, "agreement": "They agree on its sign, and span 0.44 eV (7% of ωB97M-V's).", "of_which_eV": {"zero-point": -0.19, "spin–orbit": -0.01}, "dissociation_energy_of_WO2H2⁻_into_these_in_ωB97M-V_eV": 8.08}, {"dissociative attachment": "e⁻ + WO2H2 → W(O)H2 + O⁻", "eV": {"ωB97M-V": 5.84, "PBE0-D3(BJ)": 5.93, "r²SCAN-D4": 6.2, "B2GP-PLYP-D3(BJ)": 6.33, "CCSD(T)": 6.13}, "agreement": "They agree on its sign, and span 0.49 eV (8% of ωB97M-V's).", "of_which_eV": {"zero-point": -0.16, "spin–orbit": 0.04}, "dissociation_energy_of_WO2H2⁻_into_these_in_ωB97M-V_eV": 7.93}, {"ion pair": "e⁻ + WO2H2 → W(O)H2⁺ + O⁻ + e⁻", "eV": {"ωB97M-V": 14.27, "PBE0-D3(BJ)": 14.33, "r²SCAN-D4": 14.55, "B2GP-PLYP-D3(BJ)": 14.56, "CCSD(T)": 14.44}, "agreement": "They agree on its sign, and span 0.29 eV (2% of ωB97M-V's).", "of_which_eV": {"zero-point": -0.11, "spin–orbit": 0.05}}]}, {"parts": [{"species": "WO2H", "name": "hydridodioxotungsten", "spins": {"WO2H": "doublet", "WO2H⁺": "singlet", "WO2H⁻": "singlet"}, "in_ωB97M-V_eV": {"adiabatic ionisation energy": 9.09, "adiabatic electron affinity": 2.2}}, {"species": "H", "name": "hydrogen atom", "spins": {"H": "doublet", "H⁺": "singlet", "H⁻": "singlet"}, "in_ωB97M-V_eV": {"adiabatic ionisation energy": 13.45, "adiabatic electron affinity": 0.76}}], "thresholds": [{"bond dissociation energy at 0 K": "WO2H2 → WO2H + H", "eV": {"ωB97M-V": 3.44, "PBE0-D3(BJ)": 3.34, "r²SCAN-D4": 3.4, "B2GP-PLYP-D3(BJ)": 3.42, "CCSD(T)": 3.46}, "agreement": "They agree on its sign, and span 0.12 eV (3% of ωB97M-V's).", "of_which_eV": {"zero-point": -0.22, "spin–orbit": 0.0}}, {"dissociative ionisation": "e⁻ + WO2H2 → WO2H⁺ + H + 2 e⁻", "eV": {"ωB97M-V": 12.52, "PBE0-D3(BJ)": 12.36, "r²SCAN-D4": 12.42, "B2GP-PLYP-D3(BJ)": 12.19, "CCSD(T)": 12.31}, "agreement": "They agree on its sign, and span 0.33 eV (3% of ωB97M-V's).", "of_which_eV": {"zero-point": -0.19, "spin–orbit": 0.02}, "dissociation_energy_of_WO2H2⁺_into_these_in_ωB97M-V_eV": 0.8}, {"dissociative ionisation": "e⁻ + WO2H2 → WO2H + H⁺ + 2 e⁻", "eV": {"ωB97M-V": 16.89, "PBE0-D3(BJ)": 16.98, "r²SCAN-D4": 17.0, "B2GP-PLYP-D3(BJ)": 17.0, "CCSD(T)": 17.06}, "agreement": "They agree on its sign, and span 0.17 eV (1% of ωB97M-V's).", "of_which_eV": {"zero-point": -0.22, "spin–orbit": 0.0}, "dissociation_energy_of_WO2H2⁺_into_these_in_ωB97M-V_eV": 5.17}, {"dissociative attachment": "e⁻ + WO2H2 → WO2H⁻ + H", "eV": {"ωB97M-V": 1.24, "PBE0-D3(BJ)": 1.29, "r²SCAN-D4": 1.35, "B2GP-PLYP-D3(BJ)": 1.47, "CCSD(T)": 1.36}, "agreement": "They agree on its sign, and span 0.23 eV (19% of ωB97M-V's).", "of_which_eV": {"zero-point": -0.28, "spin–orbit": -0.09}, "dissociation_energy_of_WO2H2⁻_into_these_in_ωB97M-V_eV": 3.34}, {"dissociative attachment": "e⁻ + WO2H2 → WO2H + H⁻", "eV": {"ωB97M-V": 2.67, "PBE0-D3(BJ)": 2.76, "r²SCAN-D4": 2.72, "B2GP-PLYP-D3(BJ)": 2.91, "CCSD(T)": 2.73}, "agreement": "They agree on its sign, and span 0.24 eV (9% of ωB97M-V's).", "of_which_eV": {"zero-point": -0.22, "spin–orbit": 0.0}, "dissociation_energy_of_WO2H2⁻_into_these_in_ωB97M-V_eV": 4.77}, {"ion pair": "e⁻ + WO2H2 → WO2H⁺ + H⁻ + e⁻", "eV": {"ωB97M-V": 11.76, "PBE0-D3(BJ)": 11.78, "r²SCAN-D4": 11.74, "B2GP-PLYP-D3(BJ)": 11.68, "CCSD(T)": 11.59}, "agreement": "They agree on its sign, and span 0.19 eV (2% of ωB97M-V's).", "of_which_eV": {"zero-point": -0.19, "spin–orbit": 0.02}}]}], "notes": ["In ωB97M-V the lowest dissociative ionisation here is e⁻ + WO2H2 → WO2H⁺ + H + 2 e⁻, at 12.52 eV. It's the lowest in the other methods too.", "In ωB97M-V the lowest dissociative attachment here is e⁻ + WO2H2 → WO2H⁻ + H, at 1.24 eV. It's the lowest in the other methods too."]}, "structures": [{"species": "WO2H2", "spin": "singlet", "in_ωB97X-D3(BJ)": {"parts": [{"part": "W", "count": 1, "Hirshfeld_charge_e": 0.78}, {"part": "O", "count": 2, "distances_Å": {"W–O": 1.688}, "Hirshfeld_charge_e": -0.3}, {"part": "H", "count": 2, "distances_Å": {"W–H": 1.731}, "Hirshfeld_charge_e": -0.09}], "angles_degrees": {"H–W–H": [118], "H–W–O": [107], "O–W–O": [109]}, "zero_point_energy_eV": 0.568, "harmonic_wavenumbers_cm⁻¹": "348 468 676 698 773 1053 1101 2015 2030", "atoms_Å": "W 0.000 0.000 0.000; O 1.229 -0.923 -0.697; O 0.525 1.597 0.148; H -0.254 -0.607 1.602; H -1.334 -0.002 -1.104"}}, {"species": "WO2H2⁺", "spin": "doublet", "⟨S²⟩_in_ωB97M-V": 0.78, "starts_relaxed": {"by the learned potential": 22, "by DFT": 11}, "in_ωB97X-D3(BJ)": {"parts": [{"part": "W", "count": 1, "Hirshfeld_charge_e": 1.09, "Hirshfeld_spin": -0.08}, {"part": "O", "count": 1, "distances_Å": {"W–O": 1.652}, "Hirshfeld_charge_e": -0.09, "Hirshfeld_spin": 0.23}, {"part": "O", "count": 1, "distances_Å": {"W–O": 1.814}, "Hirshfeld_charge_e": 0.0, "Hirshfeld_spin": 0.86}, {"part": "H", "count": 2, "distances_Å": {"W–H": 1.7}, "Hirshfeld_charge_e": 0.0, "Hirshfeld_spin": 0.0}], "angles_degrees": {"H–W–H": [120], "H–W–O": [104, 112], "O–W–O": [104]}, "zero_point_energy_eV": 0.549, "harmonic_wavenumbers_cm⁻¹": "230 423 551 697 749 870 1106 2117 2120", "atoms_Å": "W 0.000 0.000 0.000; O 1.035 -1.129 -0.619; O 0.955 1.540 -0.076; H -0.253 -0.503 1.604; H -1.301 0.014 -1.095"}}, {"species": "WO2H2⁻", "spin": "doublet", "⟨S²⟩_in_ωB97M-V": 0.75, "starts_relaxed": {"by the learned potential": 22, "by DFT": 9}, "in_ωB97X-D3(BJ)": {"parts": [{"part": "W", "count": 1, "Hirshfeld_charge_e": 0.3, "Hirshfeld_spin": 0.9}, {"part": "O", "count": 2, "distances_Å": {"W–O": 1.742}, "Hirshfeld_charge_e": -0.48, "Hirshfeld_spin": 0.01}, {"part": "H", "count": 2, "distances_Å": {"W–H": 1.757}, "Hirshfeld_charge_e": -0.17, "Hirshfeld_spin": 0.04}], "angles_degrees": {"H–W–H": [90], "H–W–O": [110, 111], "O–W–O": [121]}, "zero_point_energy_eV": 0.502, "harmonic_wavenumbers_cm⁻¹": "287 322 532 636 671 940 989 1836 1878", "atoms_Å": "W 0.000 0.000 0.000; O 1.281 -1.007 -0.616; O 0.245 1.705 0.255; H -0.727 -0.734 1.420; H -1.486 -0.279 -0.894"}}], "notes_on_the_results": {"doubts": ["CCSD(T) is unsure, since its triples move it by 0.68 eV for e⁻ + WO2H2 → W(O)H2 + O⁺ + 2 e⁻ (and over 0.6 eV for 1 more threshold).", "The quartet of W(O)H2⁻ lies too close to its doublet to be sure of its spin.", "The methods disagree on the spin of WO2H⁻: the triplet is lower in PBE0-D3(BJ), by up to 0.04 eV. The relaxed WO2H⁻ is taken as the singlet in every method.", "In ωB97M-V, WO2H⁻ is a mixture of spins (⟨S²⟩ is 0.55, against 0.00 for a pure singlet), and no energy is corrected for that.", "In the reference determinant of B2GP-PLYP-D3(BJ), WO2H2⁺ at the neutral's structure is a mixture of spins (⟨S²⟩ is 0.93, against 0.75 for a pure doublet), which makes B2GP-PLYP-D3(BJ) less sure."]}, "run_times": ["ωB97X-D3(BJ) relaxations of a neutral species, with its vibrations, and its single points in four functionals and with spin–orbit coupling, and its ions at that structure, its Hartree–Fock orbitals and its dipole in small fields, in PySCF, 5 runs (1 to 5 atoms): 6 to 389 s each on 4 vCPUs (AMD EPYC, Intel Xeon).", "CCSD(T) in a quadruple-zeta basis, in PySCF, 15 runs (4 to 5 atoms): 68 to 292 s each on 8 vCPUs (AMD EPYC, Intel Xeon).", "search over the ions' shapes, conformers and spins, with the learned potential OrbMol-v2, 3 runs (4 to 5 atoms): 22 to 31 s each on 4 vCPUs (AMD EPYC, Intel Xeon).", "ωB97X-D3(BJ) relaxations of a cation, with its vibrations, and its single points in four functionals and with spin–orbit coupling, in PySCF, 5 runs (1 to 5 atoms): 4 to 564 s each on 4 vCPUs (AMD EPYC).", "ωB97X-D3(BJ) relaxations of an anion, with its vibrations, and its single points in four functionals and with spin–orbit coupling, in PySCF, 5 runs (1 to 5 atoms): 4 to 559 s each on 4 vCPUs (AMD EPYC).", "search over shapes, conformers and spins, with the learned potential OrbMol-v2 (4 atoms): 18 s on 4 vCPUs (AMD EPYC).", "CCSD(T) in a quadruple-zeta basis, in PySCF, 6 runs (1 atoms): 4 to 10 s each on 4 vCPUs (AMD EPYC)."]}